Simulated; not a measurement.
{"formula": "Rb2Fe2US4", "space_group": "C2/m", "property": "band gap", "method": {"name": "HSE06, without phonons or spin–orbit coupling", "program": "dft", "known_error": "In our tests HSE06 and r²SCAN disagreed on which magnets are half-metals, as on Co₂MnSi and Co₂FeSi, and we have no test of one spin's gap against measurement."}, "notes": ["HSE06 exaggerates a metal's splitting of the spins, and can make a half-metal of one that really has no such gap, or no moments.", "The calculation keeps the crystal's symmetry, so it could miss a gap that needs orbitals or charges to order, or atoms to pair.", "The remaining notes are on the crystal's structure and ground state.", "A partly filled 5f shell has several states in r²SCAN, and a calculation can end in one that is up to 0.1 eV per atom above the lowest, with another gap and another ranking of the magnetic orders. In our tests, r²SCAN's volumes for metals with moments on uranium ran from 4% too small to 7% too large.", "DFT can miss strong correlation in the 5f bands of uranium, so the real states at the Fermi level may be quite different.", "r²SCAN can give a metal moments that are too large, or that the real one lacks, and can choose the wrong order.", "r²SCAN puts the magnetic metals Cr, Fe and Co too low in energy beside many of their compounds, so this crystal's energy above the hull may be too high."], "caution": "The crystal's structure or ground state is in some doubt; see the notes after the results.", "values": {"band_gap_eV": 0.0, "gap_of_one_spin_eV": 2.7}, "structure": {"cell": {"a": 14.491, "b": 3.853, "c": 8.054, "beta": 109.2}, "sites": [["Rb", "4i", 0.1335, 0, 0.5474], ["Fe", "4i", 0.3122, 0, 0.0243], ["U", "2a", 0, 0, 0], ["S", "4i", 0.2005, 0, 0.1742], ["S", "4i", 0.4706, 0, 0.2248]], "relaxed_in": "r²SCAN", "starting_structure": "a calculated one from the Alexandria database"}, "ground_state": {"method": "r²SCAN", "program": "dft", "energy_above_hull_meV_per_atom": 52, "band_gap_eV": 0.0, "band_gap_with_spin_orbit_eV": 0.0, "magnetic_order": "ferrimagnetic"}, "notes_on_the_results": {"notes": ["The valence and conduction bands overlap, by at least 0.24 eV.", "It is a half-metal in HSE06: the majority spin has a gap of 2.70 eV, with the Fermi level about 1.8 eV above the gap's lower edge.", "In r²SCAN it is a half-metal too.", "The remaining notes are on the crystal's structure and ground state.", "The ground state's moments on uranium are the spins alone, without the orbital moments that spin–orbit coupling brings. The real moments on uranium, and their order, may be quite different, and in many such metals they vanish."]}, "run_times": {"this_property": ["HSE06 single point with band energies, 3 runs (9 atoms, 80 k-points, bands at 12 k-points, spin-polarised): 6.2 to 15 min each on 16 vCPUs, summing to 27 min.", "PBEsol+U single point, 3 runs (9 atoms, 15 k-points, spin-polarised): 10 to 35 s each on 4 vCPUs (Intel Xeon), summing to 60 s.", "PBEsol+U search for the lowest filling of the orbitals (9 atoms, 15 k-points, spin-polarised, light settings): 52 s on 4 vCPUs (Intel Xeon).", "HSE06 single point with band energies, with its SCF unconverged, 2 runs (9 atoms, 80 k-points, bands at 12 k-points, spin-polarised): 3.7 to 5.2 min each on 16 vCPUs (Intel Xeon).", "Together these used 9.8 vCPU-hours."]}}